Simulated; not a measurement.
{"formula": "MgNi2O4", "space_group": "Pmmn", "property": "magnetic ground state among collinear orders", "method": {"name": "r²SCAN+U (U = 2.4 eV on Ni)", "program": "dft", "known_error": "On oxides and halides with a U in our tests, it told rightly whether a magnet has a net moment or is an antiferromagnet in 158 of 184, missed measured ordered moments by 0.3 μB on average, and gave an order to 10 of 11 that really have none. Its competing phases and elements may have used any of our builds. Put on one zero, their energies agreed within 0.13 meV per atom in nine of ten, but about one magnetic run in fifty ended in another state."}, "notes": ["The moments are spins alone, and a site's is that within a sphere whose radius is about 0.4 of its atom's shortest bond.", "A label such as Ni1 counts that element's sites, in the structure's order."], "caution": "Some of these results are doubtful; see the notes after them.", "values": {"magnetic_order": "antiferromagnetic", "kind_of_order_is_decided_in_this_method": true, "net_moment_μB_per_formula_unit": 0.0, "site_moments_μB": {"Ni1": [0.98, -0.98], "Ni2": [1.01, -1.01], "O1": [0.08, -0.08], "O2": [0.27, -0.27], "O3": [0.09, -0.09]}, "list_of_orders": [{"order": "the ground state's order (spins opposed in all of the Ni1–Ni2 pairs at 2.78 Å, all of the Ni2–Ni2 pairs at 4.82 Å and all of the Ni1–Ni1 pairs at 5.02 Å)", "energy_meV_per_magnetic_atom": -8.0}, {"order": "spins opposed in all of the Ni1–Ni2 pairs at 2.78 Å, none of the Ni2–Ni2 pairs at 4.82 Å and none of the Ni1–Ni1 pairs at 5.02 Å", "energy_meV_per_magnetic_atom": -6.0}, {"order": "spins opposed in half of the Ni1–Ni2 pairs at 2.78 Å, none of the Ni2–Ni2 pairs at 4.82 Å and all of the Ni1–Ni1 pairs at 5.02 Å", "energy_meV_per_magnetic_atom": -4.0}, {"order": "parallel spins", "energy_meV_per_magnetic_atom": 0}]}, "structure": {"origin_choice": 2, "cell": {"a": 5.713, "b": 10.029, "c": 4.875}, "sites": [["Mg", "2a", 0.25, 0.25, 0.1554], ["Mg", "2b", 0.25, 0.75, 0.5096], ["Ni", "4c", 0, 0, 0], ["Ni", "4e", 0.25, 0.0097, 0.5115], ["O", "4e", 0.25, 0.0987, 0.8541], ["O", "4e", 0.25, 0.6019, 0.2177], ["O", "8g", 0.0006, 0.1123, 0.3215]], "relaxed_in": "r²SCAN+U (U = 2.4 eV on Ni)", "starting_structure": "a calculated one from the Materials Project"}, "ground_state": {"method": "r²SCAN+U", "program": "dft", "energy_above_hull_meV_per_atom": 105}, "notes_on_the_results": {"notes": ["By their coarse meshes of k-points, the list's energies can be several meV off.", "Another structure of this formula, one from our own calculations in space group Imma, lies 102 meV per atom below the crystal.", "Spins are opposed in all of the Ni1–Ni2 pairs at 2.78 Å and in none of the Ni1–Ni1 pairs at 2.86 Å. The spins form alternating (011) layers, 2.2 Å apart.", "This is the lowest state found from 44 collinear starts. The list's distances and energies, per Ni, are from rougher runs with fewer k-points, on the structure relaxed from parallel spins. With the two compared states relaxed and with the full k-points, this state lies 8.9 meV per Ni below parallel spins. The list leaves out further states, from −3.6 up.", "The electrons with a U may settle in several states, and this is the lowest that a search found in this cell.", "The crystal comes out as a metal with its U, which suits insulators: a U favours moments, and an order of charges or orbitals that would open a gap can be missed."]}}